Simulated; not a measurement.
{"formula": "SiC", "crystal": "4H-SiC", "space_group": "P6_3mc", "property": "how much a point defect lowers the lattice thermal conductivity", "of": {"defect": "Al between the atoms", "charge": 1, "unpaired_electrons": 0, "masses_amu": {"Al": 27.0}, "1e20_per_cm3_as_percent_of_the_atoms": 0.1}, "series": ["Defects between the atoms in 4H-SiC, at a charge of +1, as scatterers of heat", "Al between the atoms in 4H-SiC, at each charge, as a scatterer of heat", "Al between the atoms in different crystals, at a charge of +1, as a scatterer of heat"], "method": {"programs": "VASP 6.6.1 for the forces, phono3py 4.13 for three-phonon scattering and the Boltzmann equation, FourPhonon 1.3 for four-phonon scattering, and our own scripts for the sum over the three lowest branches, isotope scattering (by Tamura's formula), relaxations, force constants and T-matrix", "steps": ["The defect's spin and starting structure were taken from a separate search of ours in VASP, among several structures. ", "It was relaxed in r²SCAN in supercells of 72 and 256 sites, and from r²SCAN's structure in HSE06 and in PBEsol in 72, each at that method's own lattice constants, in a uniform background charge. Since one k-point can distort a defect in the small supercell, r²SCAN relaxed it there with 3 symmetric ones, and the force that one alone then leaves was taken out of the other two methods' relaxations. Its distances and stretching constants are given for the large supercell in r²SCAN, and for the small one in the other two.", "In each of those, force constants were calculated for the guest and its first neighbours, and for any far-moved or spin-bearing atoms and their neighbours, by moves of ±0.02 Å, with symmetry used for equivalent atoms. HSE06 and PBEsol take the change from the small supercell to the large one from r²SCAN. Further out, to about 8 Å, the change in the force constants comes from the defect's strain and the pure crystal's third-order constants.", "Each phonon's rate of scattering is the T-matrix's, which holds to all orders for one defect in an endless crystal (after Mingo and others, 2010). It's averaged over the defect's orientations, multiplied by the concentration, and added to the phonon's other rates. A rate that is given for a frequency is a weighted mean over the phonons within about 12% of it, each scaled to it as the fourth power (or within about 20% and as the square, for the pure crystal's). So near a sharp resonance it can be far from the rate at that very frequency. Mass and bonds interfere, so their separate parts don't add up to the whole. A resonance here is a frequency at which one scattering channel's phase shift rises through an odd multiple of π/2, where that channel scatters as strongly as it can. It may be sharp or very broad, and is counted only if the shift goes on by at least 0.1π before it falls back. The shifts are found with the crystal's spectrum smoothed over about 0.2% of its highest frequency, so a resonance that needs a sharper feature of that spectrum, such as a flat band's edge, isn't counted. In 200 tests on coarser grids of frequencies and wavevectors, 96% gave the same result within 3%. In the others the lowest resonance moved by up to 60%, or was found on only one grid.", "The pure crystal was relaxed in each method, at 0 K and with no thermal expansion. HSE06's was relaxed in r²SCAN with the hybrid's change in the forces and stress added, as found in a supercell of 72 atoms.", "Its harmonic force constants come from moving each atom by ±0.02 Å, in r²SCAN in a supercell of 256 atoms. HSE06's and PBEsol's are those, plus the method's own difference from r²SCAN in 72 atoms. Each supercell has one k-point, away from Γ, and a cutoff of 420 eV. The dipoles' long-range part has VASP's Born charges in PBEsol, and the electronic permittivity in r²SCAN from our DFT code. It's multiplied by 1.02 in HSE06 and 0.92 in PBEsol, as fitted to their distant force constants.", "Its third- and fourth-order constants were fitted to the forces in small, randomly shaken supercells, in r²SCAN and in PBEsol. HSE06 has no fit of its own. It takes r²SCAN's, with the third order multiplied by 1.03, the ratio of the two methods' cubic forces in one shaken supercell.", "The conductivity is the lattice's alone, with three-phonon, four-phonon and natural isotope scattering, and is a mean over directions unless one is named. Relaxation times were summed over a mesh of 3,703 wavevectors, except in the three lowest branches, which our own script summed over 6,000 distinct ones that crowd towards Γ. There the three- and four-phonon rates are interpolated, with the three-phonon ones near Γ calculated on meshes two and four times as fine. For longer waves than were calculated, both are taken to fall as the square of the frequency. What the full solution of the Boltzmann equation adds to the relaxation times' result was taken from a mesh of 1,125 wavevectors, and the tunnelling between branches was added."], "known_error": "This method missed our pass mark against measurements at 300 K. For 11 impurities that give few free carriers, r²SCAN's added thermal resistivity is typically off by a factor of 1.6, either way, where the mark was 1.5. The worst three are off by 2.5 to 3, and the conductivity itself typically by 22%. Of 21 pairs of their samples that differ clearly, 15 are in the right order. A twelfth impurity gave no result. No interstitial is in that check. It's much worse for dopants that give free carriers. For five in Si, 3C-SiC and GaN, the measured added resistivity is typically four times r²SCAN's, and can be far more, probably because the carriers' own scattering is left out. So these values aren't those of a crystal with that many free carriers. The change in the force constants is cut off beyond the nearest atoms, in every method alike. Against r²SCAN's own forces for a frozen sound wave, on ten dopants, that put the bonds' part of the scattering off by about 10% in the middle of the acoustic band, and by a typical factor of 1.5 (2.7 at worst) at the lowest frequencies tested, either way. Against published calculations of 12 defects, r²SCAN's added resistivity is within 40% for nine. For three shallow dopants it's about two to four times smaller than theirs, which we haven't explained."}, "structure": {"host": {"sites_in_r²SCAN": [["Si", "2a", 0.0, 0.0, 0.0], ["Si", "2b", 0.3333, 0.6667, 0.25], ["C", "2a", 0.0, 0.0, 0.1874], ["C", "2b", 0.3333, 0.6667, 0.4381]], "starting_structure": "a calculated one from the Alexandria database"}, "the_guest's_place_in_r²SCAN_as_fractions_of_the_cell": [0.306, 0.697, 0.608], "nearby_atoms_in_r²SCAN_in_Å_from_the_guest_with_x_along_a_and_y_in_the_plane_of_a_and_b": [["Al", 0.0, 0.0, 0.0], ["C", 0.35, -0.2, -1.79], ["C", -1.4, 0.81, 0.95], ["C", 1.63, 0.8, 0.77], ["C", 0.12, -1.82, 0.77], ["Si", 0.2, -2.0, -1.25], ["Si", 1.83, 0.82, -1.25], ["Si", 0.13, 1.82, 1.57], ["Si", -1.51, -1.03, 1.56], ["Si", -2.02, 1.16, -0.88], ["Si", 1.74, -1.01, 1.5]]}, "notes": {"on all the methods": ["These values are for this defect alone, spread at random, with no clusters or precipitates. The higher concentrations may be far more than the crystal can dissolve.", "A charged defect comes with free carriers or with other defects that balance its charge, and their own scattering is left out, as is any heat that carriers conduct. For a shallow dopant, the free carriers can scatter more than the dopant does.", "The charge's pull on the ions is included only within the supercell. In 16 tests in r²SCAN, carrying it on to 11 Å by Coulomb's law typically raised the added resistivity by about 10% (from −4 to +21%), so it's probably a little low here, unless other charges screen that pull. The rates at the lowest frequencies typically rose by half, and at most nearly threefold, while some others fell. In 56 more tests it moved the lowest resonance by over 10% in about a tenth, and at most by a factor of two.", "Spin–orbit coupling is left out.", "In r²SCAN, the added resistivity at 1e20 per cm³ changes by 2.5% without the finest mesh of wavevectors, by relaxation times.", "In the small supercell, one k-point leaves a force of up to 0.19 eV/Å in r²SCAN on the structure that was relaxed with several. So the defect feels its periodic images strongly there, and the other methods' differences from r²SCAN are less sure.", "The pure crystal's own force constants and scattering rates were calculated once beforehand, in 392 core-hours, which the runs below leave out.", "VASP prints its BRMIX warning once in a charged cell's first, rough run, since that starts from neutral atoms' density. That one is harmless."]}, "run_times": ["r²SCAN relaxation in VASP, 3 runs (73 to 257 atoms): 448 to 1,512 s each on 32 vCPUs (AMD EPYC, Intel Xeon).", "r²SCAN relaxation in VASP (73 atoms): 54 s on 16 vCPUs (AMD EPYC).", "r²SCAN force constants in VASP (73 atoms): 1,319 s on 16 vCPUs (AMD EPYC).", "the change in the force constants, and the supercell's stability, 4 runs: 2 to 3 s each on 4 vCPUs (AMD EPYC, Intel Xeon).", "r²SCAN force constants in VASP, 9 runs (257 atoms): 1,291 to 3,001 s each on 32 vCPUs (AMD EPYC, Intel Xeon).", "the T-matrix, and the Boltzmann equation in phono3py, 3 runs: 257 to 359 s each on 16 vCPUs (AMD EPYC, Intel Xeon).", "the scattering's phase shifts, for any resonances, 3 runs: 61 to 98 s each on 16 vCPUs (AMD EPYC, Intel Xeon).", "HSE06 relaxation in VASP (73 atoms): 360 s on 16 vCPUs (AMD EPYC).", "HSE06 force constants in VASP, 2 runs (73 atoms): 1,622 to 1,694 s each on 16 vCPUs (AMD EPYC).", "PBEsol relaxation in VASP (73 atoms): 100 s on 16 vCPUs (Intel Xeon).", "PBEsol force constants in VASP (73 atoms): 1,051 s on 16 vCPUs (AMD EPYC)."]}